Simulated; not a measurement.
{"formula": "Bi2SeS2", "space_group": "Immm", "property": "Seebeck coefficient against doping and temperature", "of": {"carriers": "electrons"}, "method": {"name": "Boltzmann equation at a constant relaxation time, on HSE06's bands with spin–orbit coupling, as our own script fitted them to its levels and r²SCAN's", "program": "The DFT code and BoltzTraP2 26.3.1", "known_error": "In our tests on 16 doped crystals with gaps under 1 eV in r²SCAN, it missed 66 measured coefficients by 20 μV/K in the median, and nine in ten by under 70."}, "notes": ["BoltzTraP2 interpolated the bands from 522 k-points that symmetry leaves distinct, and misses further points near the edges by about 1 meV.", "Each mass is that of one parabolic band with as many electrons and the same conductivity or Seebeck coefficient. Those are of the electrons alone, and count the undoped crystal's own among them.", "The values without an axis are for grains of all orientations side by side.", "While one sign of carrier conducts, the coefficient depends on how the relaxation time changes with energy, and not on its length. The second set of values has scattering in proportion to the density of states, which in doped crystals missed measurements by more, nearly always falling short, and sometimes had the wrong sign.", "Doping only moves the Fermi level in the static crystal's bands, which is crude at 10²¹ per cm³. Phonon drag and polarons are left out, and whether the crystal can be so doped or so heated isn't calculated.", "The remaining notes are on the crystal's structure and ground state.", "The ground state's two gaps alone don't show whether spin–orbit coupling has inverted the bands.", "Without spin–orbit coupling, the gap in r²SCAN+rVV10 of a compound of Pb, Bi or Po can be far wider than the real one, as it is in PbTe and Bi₂Te₃.", "With spin–orbit coupling a gap in r²SCAN+rVV10 is usually too narrow, unless the bands are inverted, so it needn't be nearer the real one than the gap without."], "caution": "Some of these results are doubtful; see the notes after them.", "structure": {"cell": {"a": 4.084, "b": 5.56, "c": 12.974}, "sites": [["Bi", "4i", 0, 0, 0.1607], ["Se", "2b", 0, 0.5, 0.5], ["S", "4j", 0.5, 0, 0.3082]], "relaxed_in": "r²SCAN+rVV10", "starting_structure": "a calculated one from the Open Quantum Materials Database"}, "values": {"net_doping_per_cm3": [1e+18, 1e+19, 1e+20, 1e+21], "seebeck_coefficient_microvolt_per_K": {"300 K": [-368, -188, -85, -27], "600 K": [-325, -300, -145, -52], "900 K": [-93, -264, -192, -74]}, "seebeck_coefficient_with_scattering_by_density_of_states_microvolt_per_K": {"300 K": [-298, -119, -31, 0], "600 K": [-288, -209, -75, -4], "900 K": [-141, -213, -114, -13]}, "seebeck_coefficient_by_axis_microvolt_per_K": {"a": {"300 K": [-397, -222, -113, -19], "600 K": [-439, -346, -169, -39], "900 K": [-253, -337, -207, -58]}, "b": {"300 K": [-356, -172, -58, -37], "600 K": [-254, -268, -119, -69], "900 K": [19, -197, -176, -94]}, "c": {"300 K": [-388, -210, -102, -19], "600 K": [-415, -330, -160, -38], "900 K": [-246, -328, -201, -59]}}, "conductivity_over_relaxation_time_1e18_per_ohm_m_s": {"300 K": [0.15, 1.4, 11, 77], "600 K": [0.17, 1.2, 11, 76], "900 K": [0.9, 1.4, 9.9, 73]}, "conductivity_over_relaxation_time_by_axis_1e18_per_ohm_m_s": {"a": {"300 K": [0.085, 0.85, 11, 85], "600 K": [0.13, 1.0, 11, 83], "900 K": [0.7, 1.3, 11, 78]}, "b": {"300 K": [0.3, 2.8, 16, 100], "600 K": [0.31, 2.0, 14, 100], "900 K": [1.6, 2.2, 13, 99]}, "c": {"300 K": [0.061, 0.6, 6.5, 47], "600 K": [0.082, 0.63, 6.4, 46], "900 K": [0.42, 0.77, 6.1, 43]}}, "undoped_seebeck_coefficient_microvolt_per_K": {"300 K": 39, "600 K": -21, "900 K": -57}, "undoped_seebeck_coefficient_with_scattering_by_density_of_states_microvolt_per_K": {"300 K": -25, "600 K": -92, "900 K": -121}, "undoped_seebeck_coefficient_by_axis_microvolt_per_K": {"a": {"300 K": -176, "600 K": -235, "900 K": -226}, "b": {"300 K": 112, "600 K": 81, "900 K": 55}, "c": {"300 K": -145, "600 K": -200, "900 K": -221}}, "undoped_conductivity_over_relaxation_time_1e18_per_ohm_m_s": {"300 K": 0.00077, "600 K": 0.12, "900 K": 0.88}, "undoped_conductivity_over_relaxation_time_by_axis_1e18_per_ohm_m_s": {"a": {"300 K": 0.00035, "600 K": 0.072, "900 K": 0.66}, "b": {"300 K": 0.0017, "600 K": 0.23, "900 K": 1.6}, "c": {"300 K": 0.00026, "600 K": 0.047, "900 K": 0.39}}, "undoped_carriers_of_each_sign_per_cm3": {"300 K": 2400000000000000.0, "600 K": 5.1e+17, "900 K": 4.8e+18}, "fermi_level_above_the_conduction_band_bottom_eV": {"300 K": [-0.04, 0.03, 0.15, 0.49], "600 K": [-0.15, -0.03, 0.13, 0.48], "900 K": [-0.17, -0.1, 0.09, 0.46]}, "conductivity_mass_in_electron_masses": {"300 K": [0.19, 0.2, 0.25, 0.36], "600 K": [0.23, 0.23, 0.27, 0.37], "900 K": [0.26, 0.26, 0.28, 0.38]}, "seebeck_mass_in_electron_masses": {"300 K": [0.38, 0.4, 0.64, 0.9], "600 K": [0.5, 0.52, 0.62, 0.88], "900 K": [0.59, 0.6, 0.65, 0.85]}, "highest_power_factor_over_relaxation_time_1e10_W_per_m_K2_s": {"300 K": 8.0, "600 K": 23, "900 K": 42}, "doping_at_that_power_factor_per_cm3": {"300 K": 1e+20, "600 K": 1e+20, "900 K": 3e+20}, "seebeck_coefficient_at_that_power_factor_microvolt_per_K": {"300 K": -85, "600 K": -127, "900 K": -120}, "with_a_coefficient_of_at_least_100_microvolt_per_K": {"highest_power_factor_over_relaxation_time_1e10_W_per_m_K2_s": {"300 K": 7.4}, "doping_at_that_power_factor_per_cm3": {"300 K": 6e+19}, "seebeck_coefficient_at_that_power_factor_microvolt_per_K": {"300 K": -100}}, "gap_of_these_bands_eV": 0.41}, "ground_state": {"method": "r²SCAN+rVV10", "program": "dft", "energy_above_hull_meV_per_atom": 81, "magnetic_order": "none"}, "notes_on_the_results": {"notes": ["The bands are r²SCAN's, corrected by a fit to HSE06's own levels at 60 k-points. Near the edges the fit misses a point that is left out of it by about 2 meV, on average.", "The bands have a gap of 0.41 eV, against a gap of 0.32 eV in r²SCAN with spin–orbit coupling.", "Within 0.3 eV of their bottom, the conduction bands have minima at a point near k = (0, 0.41, 0.99) (2 valleys) and at the zone-boundary point k = (0, 0, 1) (one valley, 0.12 eV higher). Here k is in the reciprocal axes of the conventional cell. Valleys with a barrier of under 15 meV between them count as one.", "The undoped crystal's own electrons and holes change the coefficient by 10 μV/K or more up to 10¹⁸ per cm³ at 600 K and up to 10¹⁹ at 900 K, and the second set's often at heavier doping and lower temperature too. Those values hang on the gap, and on giving electrons and holes the same relaxation time.", "The undoped values hang on the gap, and the coefficient above all on the assumption that electrons and holes have the same relaxation time. At 300 K the two sets disagree even in its sign, so the bands alone don't settle it. At 300 K they hold only for a perfect crystal, since a real one's defects can outnumber so few carriers.", "The highest power factor is sought among the dopings of 10¹⁷ to 10²¹ per cm³ that give the coefficient the carriers' own sign, and leave the Fermi level within 0.5 eV of the gap. At 300 K its coefficient is under 100 μV/K in size, so the carriers' own conduction of heat would leave a poor thermoelectric.", "The remaining notes are on the crystal's structure and ground state.", "The crystal's relaxation began in space group Pnnm with 10 atoms in the primitive cell, and ended within 0.03 Å of the higher symmetry of space group Immm.", "Another structure of this formula, one built by analogy with a form of Bi₂Te₂Se, in space group R-3m, lies 39 meV per atom below the crystal."]}, "run_times": {"this_property": ["r²SCAN single point, 2 runs (5 atoms): 11 s (64 k-points) and 11 s (243 k-points) on 4 vCPUs (AMD EPYC).", "r²SCAN single point with band energies, 5 runs (5 atoms, 64 k-points): from 8 s (bands at 17 k-points) to 17 s (bands at 98 k-points) on 4 vCPUs (AMD EPYC), summing to 55 s.", "r²SCAN+SOC single point with band energies, 5 runs (5 atoms, 64 k-points): from 6 s (bands at 50 k-points) to 31 s (bands at 163 k-points) on 16 vCPUs, summing to 65 s.", "r²SCAN+SOC single point with band energies, 2 runs (5 atoms, 64 k-points): 14 s (bands at 15 k-points) and 15 s (bands at 17 k-points) on 4 vCPUs (Intel Xeon).", "Gaussian-process model of a hybrid's correction to the bands, 3 runs: 1 s each on 4 vCPUs (Intel Xeon), summing to 3 s.", "HSE06+SOC single point with band energies, 2 runs (5 atoms, 48 k-points, light settings): 32 s (bands at 25 k-points) and 33 s (bands at 20 k-points) on 16 vCPUs (AMD EPYC).", "BoltzTraP2, band interpolation and Boltzmann transport (5 atoms, 5 bands, 522 irreducible k-points): 15 s on 4 vCPUs (Intel Xeon).", "BoltzTraP2, band interpolation and search for valleys (5 atoms, 5 bands, 522 irreducible k-points): 13 s on 4 vCPUs (Intel Xeon).", "Together these used 44 vCPU-minutes."]}}